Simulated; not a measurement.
{"series": "Grain boundaries in Pd (fcc): symmetric tilt about [1-10]", "what_changes": "the tilt angle, which is 0° on (001)", "about": "These values are gathered from the members' own records, and the series may have further members that aren't given here. A pair of members is compared in the methods that have both. The methods disagree on it if two put it in opposite orders, each by more than any stated margin, and it's otherwise too close to tell if one is within that margin. Signs are counted likewise. A percentage is null where the mean size is within the margin. Agreement between methods doesn't show that they're right.", "quantities": [{"quantity": "the boundary's energy, in J/m²", "methods_and_checks": ["DFT at 0 K in the DFT code, on the lowest form that a search with potentials found, but for any that was set aside. The parted faces keep the boundary's repeat, with no larger reconstruction, and may keep part of the boundary. This sort missed its lab check, of clean boundaries in metals. The median of three of our higher-energy boundaries stood for a polycrystal. The energies were measured hot, and ours are at 0 K. Works of separation are unchecked."], "members": [{"member": "17.9°, Σ83 (119)[1-10] symmetric tilt boundary"}, {"member": "22.8°, Σ51 (117)[1-10] symmetric tilt boundary"}, {"member": "31.6°, Σ27 (115)[1-10] symmetric tilt boundary"}, {"member": "38.9°, Σ9 (114)[1-10] symmetric tilt boundary"}, {"member": "50.5°, Σ11 (113)[1-10] symmetric tilt boundary"}, {"member": "59.0°, Σ33 (225)[1-10] symmetric tilt boundary"}, {"member": "62.4°, Σ67 (337)[1-10] symmetric tilt boundary"}, {"member": "70.5°, Σ3 (112)[1-10] symmetric tilt boundary"}, {"member": "80.6°, Σ43 (335)[1-10] symmetric tilt boundary"}, {"member": "90.6°, Σ99 (557)[1-10] symmetric tilt boundary"}, {"member": "93.4°, Σ17 (334)[1-10] symmetric tilt boundary"}, {"member": "109.5°, Σ3 (111)[1-10] symmetric tilt boundary"}, {"member": "129.5°, Σ11 (332)[1-10] symmetric tilt boundary"}, {"member": "134.0°, Σ59 (553)[1-10] symmetric tilt boundary"}, {"member": "141.1°, Σ9 (221)[1-10] symmetric tilt boundary"}, {"member": "153.5°, Σ19 (331)[1-10] symmetric tilt boundary"}, {"member": "159.9°, Σ33 (441)[1-10] symmetric tilt boundary"}, {"member": "163.9°, Σ51 (551)[1-10] symmetric tilt boundary"}, {"member": "168.5°, Σ99 (771)[1-10] symmetric tilt boundary"}]}, {"quantity": "the work of separation, in J/m²", "methods_and_checks": ["DFT at 0 K in the DFT code, on the lowest form that a search with potentials found, but for any that was set aside. The parted faces keep the boundary's repeat, with no larger reconstruction, and may keep part of the boundary. This sort missed its lab check, of clean boundaries in metals. The median of three of our higher-energy boundaries stood for a polycrystal. The energies were measured hot, and ours are at 0 K. Works of separation are unchecked."], "members": [{"member": "17.9°, Σ83 (119)[1-10] symmetric tilt boundary"}, {"member": "22.8°, Σ51 (117)[1-10] symmetric tilt boundary"}, {"member": "31.6°, Σ27 (115)[1-10] symmetric tilt boundary"}, {"member": "38.9°, Σ9 (114)[1-10] symmetric tilt boundary"}, {"member": "50.5°, Σ11 (113)[1-10] symmetric tilt boundary"}, {"member": "59.0°, Σ33 (225)[1-10] symmetric tilt boundary"}, {"member": "62.4°, Σ67 (337)[1-10] symmetric tilt boundary"}, {"member": "70.5°, Σ3 (112)[1-10] symmetric tilt boundary"}, {"member": "80.6°, Σ43 (335)[1-10] symmetric tilt boundary"}, {"member": "90.6°, Σ99 (557)[1-10] symmetric tilt boundary"}, {"member": "93.4°, Σ17 (334)[1-10] symmetric tilt boundary"}, {"member": "109.5°, Σ3 (111)[1-10] symmetric tilt boundary"}, {"member": "129.5°, Σ11 (332)[1-10] symmetric tilt boundary"}, {"member": "134.0°, Σ59 (553)[1-10] symmetric tilt boundary"}, {"member": "141.1°, Σ9 (221)[1-10] symmetric tilt boundary"}, {"member": "153.5°, Σ19 (331)[1-10] symmetric tilt boundary"}, {"member": "159.9°, Σ33 (441)[1-10] symmetric tilt boundary"}, {"member": "163.9°, Σ51 (551)[1-10] symmetric tilt boundary"}, {"member": "168.5°, Σ99 (771)[1-10] symmetric tilt boundary"}]}, {"quantity": "the excess volume, in Å³/Å²", "methods_and_checks": ["DFT at 0 K in the DFT code, on the lowest form that a search with potentials found, but for any that was set aside. The parted faces keep the boundary's repeat, with no larger reconstruction, and may keep part of the boundary. This sort missed its lab check, of clean boundaries in metals. The median of three of our higher-energy boundaries stood for a polycrystal. The energies were measured hot, and ours are at 0 K. Works of separation are unchecked."], "members": [{"member": "17.9°, Σ83 (119)[1-10] symmetric tilt boundary"}, {"member": "22.8°, Σ51 (117)[1-10] symmetric tilt boundary"}, {"member": "31.6°, Σ27 (115)[1-10] symmetric tilt boundary"}, {"member": "38.9°, Σ9 (114)[1-10] symmetric tilt boundary"}, {"member": "50.5°, Σ11 (113)[1-10] symmetric tilt boundary"}, {"member": "59.0°, Σ33 (225)[1-10] symmetric tilt boundary"}, {"member": "62.4°, Σ67 (337)[1-10] symmetric tilt boundary"}, {"member": "70.5°, Σ3 (112)[1-10] symmetric tilt boundary"}, {"member": "80.6°, Σ43 (335)[1-10] symmetric tilt boundary"}, {"member": "90.6°, Σ99 (557)[1-10] symmetric tilt boundary"}, {"member": "93.4°, Σ17 (334)[1-10] symmetric tilt boundary"}, {"member": "109.5°, Σ3 (111)[1-10] symmetric tilt boundary"}, {"member": "129.5°, Σ11 (332)[1-10] symmetric tilt boundary"}, {"member": "134.0°, Σ59 (553)[1-10] symmetric tilt boundary"}, {"member": "141.1°, Σ9 (221)[1-10] symmetric tilt boundary"}, {"member": "153.5°, Σ19 (331)[1-10] symmetric tilt boundary"}, {"member": "159.9°, Σ33 (441)[1-10] symmetric tilt boundary"}, {"member": "163.9°, Σ51 (551)[1-10] symmetric tilt boundary"}, {"member": "168.5°, Σ99 (771)[1-10] symmetric tilt boundary"}]}]}